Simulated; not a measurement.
{"formula": "Zr5Ni2Rh", "space_group": "I4/mcm", "property": "Bader charges", "method": {"name": "r²SCAN, with Bader's analysis of the density", "program": "our DFT code", "known_error": "In our tests on over 100 crystals, our DFT code's and VASP's mean charges of an element differed by 0.01 e in the median, and by about 0.3 e at most, in perchlorates, where our DFT code's match a calculation with all the electrons."}, "notes": ["Sites are numbered by element in the order of the structure's list, and are given only where an element's atoms differ by 0.05 e or more.", "A Bader charge is not an oxidation state: in a salt it's usually smaller, and in an alloy it also counts how the atoms share the space.", "Our own script averages the atoms' charges, and gives any maximum of the density on a bond between two like atoms of a non-metal or metalloid to those atoms.", "Electrons between the atoms, as in an electride, count as an atom's unless the density has a maximum there."], "structure": {"cell": {"a": 6.536, "c": 13.929}, "sites": [["Zr", "4c", 0, 0, 0], ["Zr", "16l", 0.1691, 0.6691, 0.15], ["Ni", "8h", 0.3716, 0.8716, 0], ["Rh", "4a", 0, 0, 0.25]], "relaxed_in": "r²SCAN", "starting_structure": "a calculated one from the Alexandria database"}, "values": {"mean_charges_e": {"Zr": 1.16, "Ni": -1.61, "Rh": -2.61}, "charges_of_unlike_sites_e": {"Zr1": 1.11, "Zr2": 1.18}, "mean_basin_volumes_Å3": {"Zr": 16.5, "Ni": 19.2, "Rh": 27.9}}, "ground_state": {"method": "r²SCAN", "program": "our DFT code", "energy_above_hull_meV_per_atom": 44, "magnetic_order": "none"}, "run_times": {"this_property": ["Our DFT code, r²SCAN single point with Bader charges (16 atoms, 288 k-points): 36 s on 4 vCPUs (AMD EPYC)."]}}